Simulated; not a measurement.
{"formula": "Hf6CrAs2", "space_group": "P-62m", "property": "orbital make-up of the electronic states", "method": {"name": "r²SCAN, with Löwdin's projections of the states", "program": "our DFT code", "known_error": "In our tests on 61 crystals, our DFT code and VASP agreed within 0.05 eV on a centre and 1 point on a share nine times in ten, but another choice of orbitals often changes a share by 10 to 60% of itself, and typically moves a centre by 0.1 eV, or by 0.3 for an early metal's d and 0.7 for a metal's p."}, "notes": ["Our DFT code projects the states on free atoms' orbitals, made orthogonal by Löwdin's method, and our own script averages over energy, so counts and shares are approximate.", "A shell's centre is the mean energy of the middle 80% of its filled states, over all its element's atoms, and its marks are the means around their 10% and 90% points. Its count includes its share of the bonds, so a formally empty shell has one too.", "Energies are from the Fermi level, and states are counted down to −17 eV. A shell may have gaps between its marks, so its centre is a mean and needn't be a level. Weight in a distant band can pull a mark far out, and the centre too.", "Densities of states are of both spins, and are converged to about 5%, except beside narrow peaks and in dips. Those at the Fermi level are averaged over about 0.1 eV, so beside a steep edge they take in its tail.", "The rest of the states lies in shells that aren't named, such as most elements' outer s, or in no orbital, as between the atoms. Most metals' empty p shells aren't projected on, so their neighbours' counts and shares take in part of that weight.", "These states are calculated without spin–orbit coupling, which would split Hf 5d.", "The remaining notes are on the crystal's structure and ground state.", "r²SCAN puts the magnetic metals Cr, Fe and Co too low in energy beside many of their compounds, so one that has been made can seem unstable, most of all where that element is among its competing phases.", "r²SCAN can give a metal moments that are too large, or that the real one lacks, and can choose the wrong order."], "values": {"filled_shells": {"Hf 5d": {"electrons_per_atom": 3.1, "centre_eV": -2.0, "lower_mark_eV": -5.4, "upper_mark_eV": -0.4}, "Cr 3d": {"electrons_per_atom": 5.1, "centre_eV": -1.9, "lower_mark_eV": -2.8, "upper_mark_eV": -0.5}, "As 4s": {"electrons_per_atom": 1.5, "centre_eV": -12.03, "lower_mark_eV": -12.6, "upper_mark_eV": -9.3}, "As 4p": {"electrons_per_atom": 3.7, "centre_eV": -4.15, "lower_mark_eV": -5.9, "upper_mark_eV": -1.9}}, "states_at_the_fermi_level_per_eV_per_atom": 0.54, "mean_states_per_eV_per_atom_in_ranges_from_the_fermi_level": {"−1.5 to 0 eV": 0.8, "−0.3 to 0 eV": 0.77, "0 to 0.3 eV": 0.51, "0 to 1.5 eV": 0.62}, "shares_at_the_fermi_level_percent": {"Hf 5d": 72, "Cr 3d": 16, "As 4p": 2, "the rest": 9}, "states_at_the_fermi_level_per_eV_per_atom_of_its_element": {"Hf 5d": 0.59, "Cr 3d": 0.78, "As 4s": 0.006, "As 4p": 0.057}}, "structure": {"cell": {"a": 7.401, "c": 3.629}, "sites": [["Hf", "3f", 0.4082, 0, 0], ["Hf", "3g", 0.7496, 0, 0.5], ["Cr", "1a", 0, 0, 0], ["As", "2d", "1/3", "2/3", 0.5]], "relaxed_in": "r²SCAN", "starting_structure": "a calculated one from the Open Quantum Materials Database"}, "ground_state": {"method": "r²SCAN", "program": "our DFT code", "energy_above_hull_meV_per_atom": 89, "magnetic_order": "antiferromagnetic"}, "notes_on_the_results": {"notes": ["Within 1.5 eV of the Fermi level the density of states, per eV and atom and averaged over about 0.1 eV, is highest (1.00) at −0.75 eV. It stays above half of that from −2.78 to +0.03 eV, which reaches beyond those 1.5 eV. Within 1.5 eV of the Fermi level it is lowest (0.48) at +0.10 eV."]}, "run_times": {"this_property": ["Our DFT code, r²SCAN single point with density of states (18 atoms, 150 k-points, 810-point k-mesh for the density of states, spin-polarised): 5.1 min on 16 vCPUs (AMD EPYC)."]}}